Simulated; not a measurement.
{"formula": "BaAgCu2F8", "space_group": "I-4", "property": "a calculation that gave no result", "of": {"calculation": "magnetocrystalline anisotropy", "settings": {"functional": "r2SCAN", "self-consistent": false}}, "method": {"name": "magnetocrystalline anisotropy, for the crystal as relaxed in r²SCAN+U (U = 3 eV on Cu)", "program": "dft"}, "notes": ["The remaining notes are on the crystal's structure and ground state.", "r²SCAN+U can choose the wrong magnetic order, or give one to a crystal that really has none."], "caution": "The crystal's structure or ground state is in some doubt; see the notes after the results.", "structure": {"cell": {"a": 5.724, "c": 9.81}, "sites": [["Ag", "2a", 0, 0, 0], ["Ba", "2c", 0, 0.5, 0.25], ["Cu", "2b", 0, 0, 0.5], ["Cu", "2d", 0, 0.5, 0.75], ["F", "8g", 0.0731, 0.1925, 0.7602], ["F", "8g", 0.1598, 0.7095, 0.4867]], "relaxed_in": "r²SCAN+U (U = 3 eV on Cu)", "starting_structure": "a calculated one from the Alexandria database"}, "ground_state": {"method": "r²SCAN+U", "program": "dft", "energy_above_hull_meV_per_atom": 125, "magnetic_order": "ferrimagnetic", "kind_of_order_is_decided_in_this_method": false}, "notes_on_the_results": {"notes": ["The anisotropy is not settled, since the spins' response to spin–orbit coupling could not be solved.", "The remaining notes are on the crystal's structure and ground state.", "The magnetic order is undecided, since the lowest states are too close to rank with confidence.", "The crystal comes out as a metal with its U, which suits insulators: a U favours moments, and an order of charges or orbitals that would open a gap can be missed."]}, "run_times": {"this_calculation": ["r²SCAN single point with force-theorem magnetic anisotropy, stopped by an error (12 atoms, 245 k-points, spin-polarised): 48 s on 16 vCPUs (AMD EPYC)."]}}